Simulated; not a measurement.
{"formula": "FrTbTe2", "space_group": "R-3m", "property": "band gap", "method": {"name": "HSE06, without phonons or spin–orbit coupling, but for the values that name the coupling", "program": "our DFT code", "known_error": "In our tests on six semiconductors with 4f electrons in the core, HSE06's gap was narrower than the measured one, mostly an edge of absorption, by 0.35 eV on average and by up to 0.6."}, "notes": ["Real 4f levels can lie within the gap, and absorb light below it.", "Coordinates of k are in the reciprocal axes of the conventional cell.", "The remaining notes are on the crystal's structure and ground state.", "Nearly all the compounds of Fr from which the hull is built are copies of like elements' compounds, so a missing competing phase is likelier than usual.", "Tb is calculated as trivalent, with its 4f electrons held in the core, so their moment and levels are left out. Its PAW file is pslibrary's, regenerated with an added f projector that was set by agreement with VASP.", "The ground state's values with spin–orbit coupling are our DFT code's without it, plus the changes that VASP finds in r²SCAN, since our DFT code can't add it with our PAW files that hold 4f electrons in the core."], "caution": "The crystal's structure or ground state is in some doubt; see the notes after the results.", "values": {"band_gap_eV": 1.86, "gap_type": "indirect", "valence_top_at": "Γ", "conduction_bottom_at": "zone-boundary point k = (0, 0.5, 1)", "least_direct_gap_eV": 2.36, "least_direct_gap_at": "Γ", "band_gap_with_spin_orbit_eV": 1.55, "least_direct_gap_with_spin_orbit_eV": 2.04}, "structure": {"cell": {"a": 4.513, "c": 27.098}, "sites": [["Fr", "3a", 0, 0, 0], ["Tb", "3b", 0, 0, 0.5], ["Te", "6c", 0, 0, 0.2293]], "relaxed_in": "r²SCAN+rVV10", "starting_structure": "a guess, made by putting other elements into another crystal's structure, with its cell estimated from like compounds, by learned potentials and a fit to DFT's volumes"}, "ground_state": {"method": "r²SCAN+rVV10", "program": "our DFT code", "energy_above_hull_meV_per_atom": 0, "band_gap_eV": 1.49, "band_gap_with_spin_orbit_eV": 1.18, "magnetic_order_without_4f_moments": "none"}, "notes_on_the_results": {"notes": ["The gap with spin–orbit coupling is HSE06's, less the 0.31 eV that the coupling takes from the gap in VASP's r²SCAN on this structure. That is only an estimate, and may be too wide, since VASP's band edges weren't searched for. The least direct gap with it is estimated in the same way. The coupling can't be added in our DFT code, since our PAW files with 4f electrons in the core are only scalar-relativistic.", "The remaining notes are on the crystal's structure and ground state.", "The ground state's band edges weren't searched for again with spin–orbit coupling, so its gap with that may be too wide."]}, "run_times": {"this_property": ["Our DFT code, HSE06 single point with band energies (4 atoms, 100 k-points, bands at 2 k-points): 77 s on 16 vCPUs (AMD EPYC)."]}}